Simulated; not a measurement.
{"formula": "SrAuSn2", "space_group": "Cmcm", "property": "orbital make-up of the electronic states", "method": {"name": "r²SCAN, with Löwdin's projections of the states", "program": "our DFT code", "known_error": "In our tests on 61 crystals, our DFT code and VASP agreed within 0.05 eV on a centre and 1 point on a share nine times in ten, but another choice of orbitals often changes a share by 10 to 60% of itself, and typically moves a centre by 0.1 eV, or by 0.3 for an early metal's d and 0.7 for a metal's p."}, "notes": ["Our DFT code projects the states on free atoms' orbitals, made orthogonal by Löwdin's method, and our own script averages over energy, so counts and shares are approximate.", "A shell's centre is the mean energy of the middle 80% of its filled states, over all its element's atoms, and its marks are the means around their 10% and 90% points. Its count includes its share of the bonds, so a formally empty shell has one too.", "Energies are from the Fermi level, and states are counted down to −12 eV, or −17 for Sn 5s and Sn 5p. A shell may have gaps between its marks, so its centre is a mean and needn't be a level. Weight in a distant band can pull a mark far out, and the centre too.", "Densities of states are of both spins, and are converged to about 5%, except beside narrow peaks and in dips. Those at the Fermi level are averaged over about 0.1 eV, so beside a steep edge they take in its tail.", "The rest of the states lies in shells that aren't named, such as most elements' outer s, or in no orbital, as between the atoms. Most metals' empty p shells aren't projected on, so their neighbours' counts and shares take in part of that weight.", "The empty d shell of Sr is projected on for the shares, and not for the counts.", "The d shell of Sr is wide enough to take in part of the neighbours' states, so its weight at the Fermi level can be too high.", "These states are calculated without spin–orbit coupling, which would split Au 5d and Sn 5p.", "The remaining notes are on the crystal's structure and ground state.", "r²SCAN puts grey tin, the reference for Sn, about 0.1 eV per atom too far below white tin, the metal (against the real difference in Mehl et al., arXiv:2010.07168). So a metal's formation energy can be about 0.1 eV too high for each Sn atom, as our fit to measured intermetallics also finds, with a wide scatter. That changes its energy above the hull only where elemental Sn is a competing phase."], "values": {"filled_shells": {"Au 5d": {"electrons_per_atom": 9.7, "centre_eV": -5.23, "lower_mark_eV": -6.2, "upper_mark_eV": -3.9}, "Sn 5s": {"electrons_per_atom": 1.6, "centre_eV": -7.57, "lower_mark_eV": -9.9, "upper_mark_eV": -2.5}, "Sn 5p": {"electrons_per_atom": 3.1, "centre_eV": -2.95, "lower_mark_eV": -6.9, "upper_mark_eV": -0.7}}, "states_at_the_fermi_level_per_eV_per_atom": 0.32, "mean_states_per_eV_per_atom_in_ranges_from_the_fermi_level": {"−1.5 to 0 eV": 0.43, "−0.3 to 0 eV": 0.29, "0 to 0.3 eV": 0.34, "0 to 1.5 eV": 0.38}, "shares_at_the_fermi_level_percent": {"Sn 5p": 53, "Sr 4d": 22, "Sn 5s": 11, "Au 5d": 7, "the rest": 8}, "states_at_the_fermi_level_per_eV_per_atom_of_its_element": {"Sr 4d": 0.28, "Au 5d": 0.094, "Sn 5s": 0.067, "Sn 5p": 0.33}}, "structure": {"cell": {"a": 4.701, "b": 20.276, "c": 4.641}, "sites": [["Sr", "4c", 0, 0.1071, 0.25], ["Au", "4c", 0, 0.3286, 0.25], ["Sn", "4c", 0, 0.4605, 0.25], ["Sn", "4c", 0, 0.7504, 0.25]], "relaxed_in": "r²SCAN", "starting_structure": "a calculated one from the Materials Cloud three-dimensional crystals database, as copied in the data set Massive Atomic Diversity"}, "ground_state": {"method": "r²SCAN", "program": "our DFT code", "energy_above_hull_meV_per_atom": 10, "magnetic_order": "none"}, "notes_on_the_results": {"notes": ["Within 1.5 eV of the Fermi level the density of states, per eV and atom and averaged over about 0.1 eV, is highest (0.67) at +1.30 eV. Within 1.5 eV of the Fermi level it is lowest (0.21) at +0.75 eV."]}, "run_times": {"this_property": ["Our DFT code, r²SCAN single point with density of states, 2 runs (8 atoms, 8×8×8 k-mesh, 14×14×14 k-mesh for the density of states): 26 to 36 s each on 16 vCPUs (AMD EPYC).", "Of these, the runs added for the analysis of the shells used 9.6 vCPU-minutes.", "Of these, the runs added for the analysis of the Fermi level used 6.9 vCPU-minutes."]}}